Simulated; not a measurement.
{"material": "GaN with Be on 4.17% of the cation sites and Zr on 4.17% of the cation sites, stress-free", "wanted": "its permittivity, stiffness and piezoelectric constants", "series": ["GaN with 2 X on cation sites and 2 Zr on cation sites, in a cell of 48 formula units, stress-free: the element X changes", "GaN with 2 Be on cation sites and 2 X on cation sites, in a cell of 48 formula units, stress-free: the element X changes", "GaN with n Be on cation sites and n Zr on cation sites, in a cell of 48 formula units, stress-free: the number n changes"], "method": "Plane-wave PAW DFT in our DFT code, at 0 K, in a neutral periodic cell of 48 formula units, Ga44Be2Zr2N48, with a smooth cutoff centred at 570 eV (510 in HSE06). Structures were searched with the learned potential PET-MAD, and relaxed on the forces of r²SCAN+rVV10. The cations are in one fixed quasi-random arrangement. The cell's a and c are relaxed, and it keeps its hexagonal shape. Values in r²SCAN, PBEsol, LDA and HSE06 are each relaxed again in that functional, on its own lattice. Gaps are between the last filled and the first empty level on four k-points that include Γ, after a search for lower electronic states. Optical permittivities and Born charges are by perturbation theory, on k-points that our DFT code refines. The ions' harmonic response, the stiffness and the Berry phases are by finite differences on a shifted 2×2×2 k-mesh, and in HSE06 on those four points.", "definitions": "Permittivities are relative and at fixed strain, stiffnesses are at fixed field, and piezoelectric constants are the proper ones. All are those of one domain, with no part from moving walls, hopping defects or a change of phase. Axis 3 is c, from a cation to the anion that it bonds along c, and the tensors are averaged about it. d33f = e33/C33 and e31f = e31 − e33·C13/C33 are a clamped film's, kt² = e33²/(e33² + ε₀·ε33·C33), and the sound speed is the longitudinal one at open circuit. The effective polar frequency is that at which one vibration with all the Born charges' strength would give the ions' part of the permittivity. The shifts are means along axis 3, for a field or a strain along it, and linearity is tested only there. Coordinations are Hoppe's effective ones.", "known_errors": ["Mean errors of r²SCAN+rVV10 against measurements at room temperature, with marks that were set beforehand: undoped wurtzites' stiffness, 5% on 15 values (mark 10%); undoped wurtzites' piezoelectric constants, 17% on 6 values (mark 20%); undoped wurtzites' static permittivity, 8% on 5 values (mark 15%); d33 in wurtzite alloys other than AlScN, 57% on 4 values (mark 30%), which misses; their gain in d33, 37% on 6 changes with doping (mark 50%); wurtzites' optical permittivity, 12% on 11 values (mark 10%) and 37% on 5 changes with doping (mark 50%), which misses.", "For GaN alone, the sizes were off by these amounts: static permittivity +0 to +1% (2 values); stiffness −2 to +5% (5 values); optical permittivity +1% (1 value).", "Most alloys' measured values are films' or resonators', and laboratories differ by up to about half, so that error may not all be the method's. Strained films, GaN's piezoelectric constants and hosts other than AlN, GaN and ZnO weren't checked against measurements.", "Against denser k-meshes, in three alloys, the semilocal permittivities, stiffnesses and e33 moved by 0.2% at most, and the shears' e by under 2%.", "In 8 polar cells VASP, along our DFT code's patterns of shifts, differed on average by 12.6% in the ions' part of ε33, 1.2% in e33 and 0.3% in C33.", "In 12 nitride alloys, the standard deviation between two or three quasi-random arrangements was 0 to 8% in e33, 1 to 12% in d33f and 0 to 5% in ε33."], "phases": {"wurtzite": {"static_permittivity_33": {"r²SCAN+rVV10": 11.17, "r²SCAN": 11.26, "PBEsol": 11.82, "LDA": 11.35, "HSE06": 10.93}, "static_permittivity_11": {"r²SCAN+rVV10": 9.94, "r²SCAN": 10.01, "PBEsol": 10.5, "LDA": 10.12, "HSE06": 9.67}, "optical_permittivity_33": {"r²SCAN+rVV10": 5.66, "r²SCAN": 5.65, "PBEsol": 6.16, "LDA": 5.98, "HSE06": 5.33}, "optical_permittivity_11": {"r²SCAN+rVV10": 5.49, "r²SCAN": 5.48, "PBEsol": 5.96, "LDA": 5.79, "HSE06": 5.18}, "e33_C_per_m2": {"r²SCAN+rVV10": 0.87, "r²SCAN": 0.8, "PBEsol": 0.83, "LDA": 0.9, "HSE06": 0.85}, "e31_C_per_m2": {"r²SCAN+rVV10": -0.43, "r²SCAN": -0.39, "PBEsol": -0.42, "LDA": -0.46, "HSE06": -0.4}, "e15_C_per_m2": {"r²SCAN+rVV10": -0.29, "r²SCAN": -0.26, "PBEsol": -0.28, "LDA": -0.31, "HSE06": -0.27}, "d33_pm_per_V": {"r²SCAN+rVV10": 3.2, "r²SCAN": 2.9, "PBEsol": 3.2, "LDA": 3.3, "HSE06": 3.1}, "d31_pm_per_V": {"r²SCAN+rVV10": -1.6, "r²SCAN": -1.4, "PBEsol": -1.6, "LDA": -1.7, "HSE06": -1.5}, "d15_pm_per_V": {"r²SCAN+rVV10": -3.2, "r²SCAN": -2.8, "PBEsol": -3.2, "LDA": -3.4, "HSE06": -2.8}, "d33f_pm_per_V": {"r²SCAN+rVV10": 2.3, "r²SCAN": 2.14, "PBEsol": 2.33, "LDA": 2.37, "HSE06": 2.26}, "e31f_C_per_m2": {"r²SCAN+rVV10": -0.67, "r²SCAN": -0.61, "PBEsol": -0.65, "LDA": -0.71, "HSE06": -0.63}, "thickness_coupling_kt2_percent": {"r²SCAN+rVV10": 2.0, "r²SCAN": 1.7, "PBEsol": 1.8, "LDA": 2.1, "HSE06": 1.9}, "C33_GPa": {"r²SCAN+rVV10": 377, "r²SCAN": 373, "PBEsol": 357, "LDA": 381, "HSE06": 375}, "C11_GPa": {"r²SCAN+rVV10": 348, "r²SCAN": 345, "PBEsol": 329, "LDA": 349, "HSE06": 351}, "C12_GPa": {"r²SCAN+rVV10": 135, "r²SCAN": 131, "PBEsol": 128, "LDA": 138, "HSE06": 133}, "C13_GPa": {"r²SCAN+rVV10": 104, "r²SCAN": 100, "PBEsol": 99, "LDA": 107, "HSE06": 103}, "C44_GPa": {"r²SCAN+rVV10": 92, "r²SCAN": 93, "PBEsol": 87, "LDA": 91, "HSE06": 96}, "sound_speed_along_c_km_per_s": {"r²SCAN+rVV10": 7.99, "r²SCAN": 7.96, "PBEsol": 7.79, "LDA": 7.95, "HSE06": 7.99}, "gap_eV": {"r²SCAN+rVV10": 2.44, "r²SCAN": 2.44, "PBEsol": 1.97, "LDA": 2.19, "HSE06": 3.29}, "lattice_constants_A": {"r²SCAN+rVV10": [3.181, 5.165], "r²SCAN": [3.188, 5.175], "PBEsol": [3.186, 5.174], "LDA": [3.156, 5.129], "HSE06": [3.189, 5.167]}, "what_explains_them_in_r²SCAN+rVV10": {"c_over_a": 1.623, "mean_u": 0.3774, "least_and_most_buckling_of_a_column_A": [0.55, 0.72], "volume_per_cation_site_A3": 22.64, "density_g_per_cm3": 6.022, "by_element": {"Ga": {"coordination": 4.0, "bond_A": 1.945, "bader_charge_e": 1.66, "born_charge_11_33_e": [2.64, 2.78], "shift_against_N_pm_per_MV_per_cm": 0.24, "shift_against_N_pm_per_percent_of_strain": 0.84}, "Be": {"coordination": 4.0, "bond_A": 1.823, "bader_charge_e": 1.73, "born_charge_11_33_e": [1.88, 1.95], "shift_against_N_pm_per_MV_per_cm": 0.25, "shift_against_N_pm_per_percent_of_strain": 0.15}, "Zr": {"coordination": 4.0, "bond_A": 2.054, "bader_charge_e": 2.31, "born_charge_11_33_e": [3.71, 4.19], "shift_against_N_pm_per_MV_per_cm": 0.34, "shift_against_N_pm_per_percent_of_strain": 2.1}, "N": {"coordination": 4.0, "bond_A": 1.943, "bader_charge_e": -1.69, "born_charge_11_33_e": [-2.66, -2.8]}}, "effective_polar_frequency_11_33_per_cm": [551, 522], "ions'_part_of_the_permittivity_33": {"linear": 5.51, "between fields of ±1 MV/cm": 5.51}, "with_the_ions_clamped": {"e33_C_per_m2": -0.9, "C33_GPa": 452}, "ions'_part_of_e33_C_per_m2": {"linear": 1.76, "between strains of ±0.5%": 1.76}}}}, "changes": {"from": "GaN, stress-free", "the wurtzite phase's static permittivity along c": {"r²SCAN+rVV10": 0.63, "r²SCAN": 0.63, "PBEsol": 0.63, "LDA": 0.65, "HSE06": 0.65, "methods_agree_on_the_sign": "yes"}, "the wurtzite phase's e33, in C/m²": {"r²SCAN+rVV10": 0.08, "r²SCAN": 0.07, "PBEsol": 0.08, "LDA": 0.09, "HSE06": 0.08, "methods_agree_on_the_sign": "yes"}, "the wurtzite phase's d33 with its plane clamped, in pm/V": {"r²SCAN+rVV10": 0.34, "r²SCAN": 0.32, "PBEsol": 0.37, "LDA": 0.39, "HSE06": 0.34, "methods_agree_on_the_sign": "yes"}, "the wurtzite phase's thickness coupling kt², in %": {"r²SCAN+rVV10": 0.4, "r²SCAN": 0.3, "PBEsol": 0.3, "LDA": 0.4, "HSE06": 0.3, "methods_agree_on_the_sign": "yes"}, "the wurtzite phase's C33, in GPa": {"r²SCAN+rVV10": -27, "r²SCAN": -26, "PBEsol": -25, "LDA": -28, "HSE06": -26, "methods_agree_on_the_sign": "yes"}}, "r²SCAN+rVV10_structure_of_the_wurtzite_phase": {"cell_A": [[9.544, 0.0, 0.0], [0.0, 11.021, 0.0], [0.0, 0.0, 10.329]], "fractional_positions": {"Ga": "0.0015 0.9999 0.9992; 0.1678 0.2482 0.9993; 0.0013 0.1661 0.2501; 0.1650 0.4145 0.2462; 0.0038 0.9994 0.5004; 0.1676 0.2406 0.5007; 0.9997 0.1662 0.7499; 0.1677 0.4145 0.7534; 0.9996 0.5000 0.9996; 0.1663 0.7521 0.9992; 0.0050 0.6672 0.2517; 0.1691 0.9196 0.2554; 0.9973 0.4997 0.5018; 0.1672 0.7595 0.5011; 0.0012 0.6668 0.7496; 0.1713 0.9200 0.7457; 0.3327 0.0014 0.9987; 0.4985 0.2503 0.9946; 0.3328 0.1645 0.2552; 0.4999 0.4086 0.2456; 0.4995 0.2420 0.5053; 0.3363 0.1672 0.7451; 0.3369 0.4977 0.9957; 0.4971 0.7542 0.9948; 0.3290 0.6690 0.2465; 0.4949 0.9241 0.2559; 0.4974 0.7611 0.5041; 0.3342 0.6657 0.7530; 0.4962 0.9216 0.7456; 0.6657 0.0007 0.9994; 0.8335 0.2489 0.9992; 0.6660 0.1661 0.2497; 0.8356 0.4119 0.2505; 0.6635 0.0004 0.5004; 0.8334 0.2485 0.5008; 0.6633 0.1709 0.7493; 0.8299 0.4161 0.7497; 0.6635 0.4942 0.9904; 0.8363 0.7518 0.9950; 0.8360 0.9217 0.2512; 0.6680 0.4954 0.5098; 0.8352 0.7515 0.5044; 0.6637 0.6629 0.7509; 0.8320 0.9184 0.7497", "Be": "0.3331 0.0023 0.5023; 0.5019 0.4127 0.7550", "Zr": "0.3362 0.4977 0.5029; 0.6660 0.6658 0.2457", "N": "0.0023 0.0006 0.1884; 0.1676 0.2490 0.1884; 0.9983 0.1653 0.4380; 0.1592 0.4104 0.4362; 0.9996 0.9994 0.6888; 0.1657 0.2499 0.6885; 0.0002 0.1664 0.9386; 0.1662 0.4162 0.9414; 0.9989 0.5008 0.1892; 0.1659 0.7527 0.1883; 0.0018 0.6676 0.4402; 0.1759 0.9242 0.4426; 0.0002 0.4996 0.6896; 0.1681 0.7497 0.6890; 0.0012 0.6664 0.9382; 0.1673 0.9171 0.9361; 0.3315 0.0016 0.1862; 0.4982 0.2454 0.1854; 0.3342 0.1576 0.4428; 0.5097 0.4092 0.4335; 0.3335 0.0024 0.6769; 0.4998 0.2605 0.6922; 0.3325 0.1661 0.9354; 0.4990 0.4146 0.9286; 0.3347 0.4999 0.1903; 0.4913 0.7574 0.1855; 0.3339 0.6747 0.4360; 0.4912 0.9245 0.4428; 0.3412 0.4955 0.6999; 0.4994 0.7511 0.6913; 0.3324 0.6667 0.9408; 0.4993 0.9191 0.9357; 0.6661 0.9989 0.1890; 0.8343 0.2478 0.1884; 0.6679 0.1661 0.4380; 0.8327 0.4170 0.4392; 0.6665 0.0023 0.6887; 0.8336 0.2499 0.6885; 0.6670 0.1667 0.9385; 0.8349 0.4157 0.9381; 0.6670 0.4893 0.1825; 0.8428 0.7549 0.1858; 0.6644 0.6661 0.4460; 0.8332 0.9162 0.4395; 0.6565 0.4946 0.6959; 0.8318 0.7491 0.6918; 0.6661 0.6666 0.9438; 0.8333 0.9179 0.9385"}}, "run_times": ["one phase's search with PET-MAD, and its r²SCAN+rVV10 relaxations in our DFT code, 2 runs (96 atoms): 210 to 344 s each on 8 vCPUs (Intel Xeon).", "r²SCAN+rVV10 relaxations and responses to fields and strains, for 1 phase, in our DFT code (96 atoms): 9,680 s on 16 vCPUs (Intel Xeon).", "the phases relaxed again in r²SCAN, in our DFT code, with steps from PET-MAD (96 atoms): 44 s on 8 vCPUs (AMD EPYC).", "r²SCAN relaxations and responses to fields and strains, for 1 phase, in our DFT code (96 atoms): 3,587 s on 16 vCPUs (Intel Xeon).", "the phases relaxed again in PBEsol, in our DFT code, with steps from PET-MAD (96 atoms): 36 s on 8 vCPUs (AMD EPYC).", "PBEsol relaxations and responses to fields and strains, for 1 phase, in our DFT code (96 atoms): 2,636 s on 16 vCPUs (Intel Xeon).", "the phases relaxed again in LDA, in our DFT code, with steps from PET-MAD (96 atoms): 42 s on 8 vCPUs (AMD EPYC).", "LDA relaxations and responses to fields and strains, for 1 phase, in our DFT code (96 atoms): 6,008 s on 16 vCPUs (Intel Xeon).", "HSE06 relaxations and responses to fields and strains, for 1 phase, in our DFT code (96 atoms): 226 s on one H100."]}